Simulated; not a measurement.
{"reaction": "Ru(dmp)3 → Ru(dmp)2 + dmp", "what": "Loss of dmp from tris(3-dimethylaminopropyl)ruthenium as a radical, in the gas", "ligands": {"dmp": "3-dimethylaminopropyl"}, "about": "Each species is calculated as one uncharged molecule in vacuum, in its lowest form found, whatever its form in a real solid, liquid or vapour. Molecules are chosen to fill series, and some have never been made.", "series": ["Loss of dmp from M(dmp)3 as a radical, in the gas", "Loss of X from RuX3 as a radical, in the gas"], "method": {"program": "The DFT code, in Gaussian basis sets, with all electrons and scalar relativity (X2C).", "structures": "Shapes, conformers and spins were searched with the learned potential OrbMol-v2. The lowest few of each spin were then relaxed in PBE0-D3(BJ), which also gave the harmonic vibrations. That used x2c-TZVPPall on C and H, and the energies' basis on other atoms.", "energies": "Single points on those structures, each with a search for lower electronic states, in x2c-TZVPPall (quadruple zeta from K on) with added diffuse functions, and with no counterpoise correction. Open shells are unrestricted, and so is a singlet where that lowers it. Each species has the spin that is lowest in ωB97M-V, which is the main method. ωB97M(2) is a double hybrid. Its second-order term can fail badly for a partly filled d shell, above all in the first row.", "thermal_terms": "An ideal gas at 1 bar, of rigid rotors with PBE0-D3(BJ)'s unscaled harmonic vibrations. The entropy of modes under about 100 cm⁻¹ is damped by Grimme's formula. Only one conformer counts, so entropies and free energies of floppy molecules are rough. All the methods share these terms, and the spin–orbit shift.", "charges_and_bond_orders": "Intrinsic charges and spin populations come from the DFT code's own form of intrinsic atomic orbitals, and bond orders are Wiberg–Mayer indices in similar orbitals.", "spin_orbit_coupling": "Its shift is that of self-consistent two-component PBE0, in a triple-zeta basis with spin–orbit core potentials on heavy atoms. A light degenerate radical has its first-order lowering instead, and a free F, Cl or Br atom has its hydride's shift plus that lowering (an atom's from the DFT code's built-in PBE atom)."}, "check_against_measurements": "This reaction counts as unchecked, as the check had too few cases like it. On 30 measured transition metals' bond enthalpies (nearly all to F, Cl or methyl, and none of them to Zr or Hf), ωB97M-V is off by a mean of 18 kJ/mol (4.8%), and passes the marks that were set beforehand.", "check_of_the_search": "Of 139 random reactions that were searched again, with 2.5 times the effort and other random starts, 0 of 263 species and 2 of 32 saddles came out over 4 kJ/mol lower. The largest fall in a barrier was 41 kJ/mol (13%). The reaction enthalpies moved by a mean of 0.1 kJ/mol (0.04%). That leaves out 1 whose repeat hadn't ended.", "products_less_reactants": {"enthalpy_at_298_K_kJ_per_mol": {"ωB97M-V": 205.6, "PBE0-D3(BJ)": 195.7, "r²SCAN-D4": 180.8, "ωB97M(2)": 196.7}, "agreement": "The 4 values agree on its sign. They span 25 kJ/mol, or 12% of ωB97M-V's.", "its_parts_kJ_per_mol": {"ωB97M-V electronic energy": 221.4, "spin–orbit shift": 1.7, "PBE0-D3(BJ) zero-point energy": -21.3, "heating to 298 K": 3.8}, "PBE0-D3(BJ)_entropy_at_298_K_J_per_mol_K": 227, "ωB97M-V_Gibbs_energy_at_1_bar_kJ_per_mol": {"298 K": 138, "500 K": 92, "700 K": 46}, "D3(BJ)_dispersion's_part_of_PBE0's_value_kJ_per_mol": 52.9}, "the_broken_bond_in_PBE0-D3(BJ)": {"ligand": "dmp", "binds": "by 2 of its 2 possible donor atoms", "distances_Å": {"Ru–C": 2.064, "Ru–N": 2.486}, "sum_of_those_bonds'_orders": 0.92, "ligand's_intrinsic_charge_e": -0.24, "ligand's_Bader_charge_e": -0.29, "electronic_energy_to_part_the_unrelaxed_fragments_kJ_per_mol": 387, "their_relaxation_afterwards_kJ_per_mol": {"the rest": -123, "the ligand": -52}}, "ceilings_on_the_rate": {"method": "A rough ceiling, as no path was searched: the equilibrium constant, times the rate at which the two products would rejoin if every collision of hard spheres 5 Å across did so, and at most kT/h. A barrier to rejoining, a change of spin or the need to line up makes the real rate lower, perhaps by powers of ten. It's the forward rate alone, in the high-pressure limit, so a small molecule at a reactor's pressure can be far slower, and a surface far faster. The rates aren't checked against measurements, and an error of 10 kJ/mol changes one 8-fold at 300 °C. The methods share their entropies, whose error can be tenfold too, and isn't in the spread.", "200 °C": {"log10_of_the_rate_per_s": {"ωB97M-V": -1.1, "PBE0-D3(BJ)": 0.0, "r²SCAN-D4": 1.6, "ωB97M(2)": -0.1}, "spread_across_methods_in_powers_of_ten": 2.7, "in_ωB97M-V": {"set_by": "the products' parting", "ΔH_kJ_per_mol": 205, "log10_of_the_prefactor_of_exp(−ΔH/RT)_per_s": 21.5}}, "300 °C": {"log10_of_the_rate_per_s": {"ωB97M-V": 2.8, "PBE0-D3(BJ)": 3.7, "r²SCAN-D4": 5.1, "ωB97M(2)": 3.6}, "spread_across_methods_in_powers_of_ten": 2.3, "in_ωB97M-V": {"set_by": "the products' parting", "ΔH_kJ_per_mol": 204, "log10_of_the_prefactor_of_exp(−ΔH/RT)_per_s": 21.4}}, "400 °C": {"log10_of_the_rate_per_s": {"ωB97M-V": 5.6, "PBE0-D3(BJ)": 6.3, "r²SCAN-D4": 7.5, "ωB97M(2)": 6.2}, "spread_across_methods_in_powers_of_ten": 1.9, "in_ωB97M-V": {"set_by": "the products' parting", "ΔH_kJ_per_mol": 204, "log10_of_the_prefactor_of_exp(−ΔH/RT)_per_s": 21.4}}}, "species": [{"species": "Ru(dmp)3", "name": "tris(3-dimethylaminopropyl)ruthenium", "formula": "C15H36N3Ru", "spin": "doublet", "⟨S²⟩_in_ωB97M-V": 0.755, "spins_tried": ["doublet", "quartet", "sextet"], "starts_relaxed": {"by the learned potential": 46, "by DFT, until clearly higher": 6}, "in_PBE0-D3(BJ)": {"bonds_to_the_centre": [{"ligand": "dmp", "count": 1, "binds": "by 2 of its 2 possible donor atoms", "distances_Å": {"Ru–C": 2.073, "Ru–N": 2.461}, "sum_of_those_bonds'_orders": 0.92, "ligand's_intrinsic_charge_e": -0.24}, {"ligand": "dmp", "count": 1, "binds": "by 2 of its 2 possible donor atoms", "distances_Å": {"Ru–C": 2.064, "Ru–N": 2.486}, "sum_of_those_bonds'_orders": 0.92, "ligand's_intrinsic_charge_e": -0.24}, {"ligand": "dmp", "count": 1, "binds": "by 2 of its 2 possible donor atoms", "distances_Å": {"Ru–C": 2.057, "Ru–N": 2.454}, "sum_of_those_bonds'_orders": 0.94, "ligand's_intrinsic_charge_e": -0.23}], "angles_degrees": {"C–Ru–C": [89, 90, 91], "C–Ru–N": [80, 81, 88, 91, 95, 169, 170, 171], "N–Ru–N": [96, 97, 102]}, "centre's_charge_e": {"intrinsic": 0.72, "Bader": 0.88}, "centre's_intrinsic_spin_population": 1.06, "dipole_moment_D": 5.03, "highest_filled_level_eV": -4.29, "orbital_gap_eV": 3.5, "zero_point_energy_kJ_per_mol": 1329.6, "entropy_at_298_K_J_per_mol_K": 647, "strongest_harmonic_infrared_bands_[cm⁻¹,km/mol]": [[2976, 105], [2987, 617], [3000, 100], [3010, 317], [3063, 97]], "atoms_Å": "Ru 0.000 0.000 0.000; C -0.863 1.727 -0.755; C -2.006 2.201 0.127; C -2.840 1.025 0.577; N -2.060 0.040 1.346; C -2.877 -1.158 1.485; C -1.783 0.549 2.680; H -1.266 1.478 -1.745; H -0.155 2.546 -0.929; H -2.673 2.905 -0.389; H -1.631 2.745 0.999; H -3.218 0.507 -0.307; H -3.711 1.340 1.174; H -3.058 -1.604 0.510; H -3.846 -0.921 1.948; H -2.377 -1.891 2.118; H -1.200 -0.182 3.241; H -2.712 0.750 3.235; H -1.211 1.471 2.619; C 1.561 0.260 -1.325; C 2.482 1.384 -0.876; C 2.782 1.244 0.597; N 1.560 1.320 1.416; C 1.171 2.717 1.570; C 1.852 0.792 2.739; H 1.139 0.499 -2.307; H 2.151 -0.654 -1.468; H 2.022 2.358 -1.067; H 3.435 1.392 -1.420; H 3.505 1.996 0.952; H 3.228 0.262 0.770; H 0.296 2.792 2.213; H 1.984 3.298 2.031; H 0.925 3.155 0.608; H 2.209 -0.232 2.655; H 2.631 1.384 3.244; H 0.957 0.805 3.359; C -0.996 -1.148 -1.386; C -0.366 -2.531 -1.455; C -0.169 -3.079 -0.061; N 0.729 -2.224 0.738; C 0.529 -2.522 2.148; C 2.114 -2.541 0.412; H -2.069 -1.238 -1.165; H -0.937 -0.666 -2.367; H -0.974 -3.248 -2.023; H 0.597 -2.479 -1.972; H -1.135 -3.099 0.448; H 0.219 -4.109 -0.063; H 0.664 -3.594 2.353; H -0.475 -2.237 2.453; H 1.243 -1.972 2.758; H 2.292 -2.415 -0.652; H 2.352 -3.578 0.689; H 2.786 -1.873 0.949"}}, {"species": "Ru(dmp)2", "name": "bis(3-dimethylaminopropyl)ruthenium", "formula": "C10H24N2Ru", "spin": "singlet", "spins_tried": ["singlet", "triplet", "quintet"], "electronic_energies_of_other_low_spins_over_this_one_kJ_per_mol": {"triplet": {"ωB97M-V": 38.2, "PBE0-D3(BJ)": 34.0, "r²SCAN-D4": 43.8, "ωB97M(2)": 65.8}}, "starts_relaxed": {"by the learned potential": 74, "by DFT, until clearly higher": 6}, "in_PBE0-D3(BJ)": {"bonds_to_the_centre": [{"ligand": "dmp", "count": 2, "binds": "by 2 of its 2 possible donor atoms", "distances_Å": {"Ru–C": 1.993, "Ru–N": 2.173}, "sum_of_those_bonds'_orders": 1.28, "ligand's_intrinsic_charge_e": -0.12}], "angles_degrees": {"C–Ru–C": [128], "C–Ru–N": [83, 97], "N–Ru–N": [180]}, "centre's_charge_e": {"intrinsic": 0.25, "Bader": 0.51}, "dipole_moment_D": 0.68, "highest_filled_level_eV": -3.9, "orbital_gap_eV": 3.67, "zero_point_energy_kJ_per_mol": 881.7, "entropy_at_298_K_J_per_mol_K": 505, "strongest_harmonic_infrared_bands_[cm⁻¹,km/mol]": [[2757, 117], [2981, 150], [2999, 298], [3016, 251], [3059, 132]], "atoms_Å": "Ru 0.000 0.000 0.000; C -0.049 1.805 -0.844; C 0.037 1.737 -2.361; C -0.701 0.495 -2.804; N -0.206 -0.680 -2.054; C -1.167 -1.775 -2.176; C 1.064 -1.119 -2.632; H -1.122 1.981 -0.557; H 0.528 2.642 -0.443; H 1.082 1.698 -2.682; H -0.404 2.610 -2.858; H -1.760 0.608 -2.553; H -0.630 0.307 -3.884; H -0.799 -2.638 -1.622; H -1.312 -2.061 -3.228; H -2.121 -1.471 -1.749; H 1.814 -0.341 -2.515; H 0.942 -1.355 -3.699; H 1.410 -2.009 -2.112; C 1.599 -1.100 0.451; C 2.205 -0.717 1.793; C 1.071 -0.327 2.710; N 0.215 0.683 2.052; C -1.071 0.758 2.743; C 0.860 1.994 2.145; H 2.370 -1.325 -0.291; H 0.996 -2.038 0.589; H 2.776 -1.532 2.257; H 2.905 0.115 1.671; H 0.444 -1.206 2.887; H 1.408 0.046 3.687; H -0.939 1.038 3.799; H -1.699 1.502 2.255; H -1.571 -0.208 2.685; H 1.800 1.984 1.599; H 1.047 2.259 3.195; H 0.214 2.747 1.700"}}, {"species": "dmp", "name": "3-dimethylaminopropyl radical", "formula": "C5H12N", "smiles": "[CH2]CCN(C)C", "spin": "doublet", "⟨S²⟩_in_ωB97M-V": 0.753}], "run_times": ["search over shapes, conformers and spins, with the learned potential OrbMol-v2, 3 runs (18 to 55 atoms): 28 to 906 s each on 4 vCPUs (AMD EPYC).", "PBE0-D3(BJ) relaxations and vibrations, in the DFT code (55 atoms): 2,248 s on 32 vCPUs (AMD EPYC).", "single points in four functionals, with PBE0's charges and bond orders, in the DFT code (55 atoms): 892 s on 32 vCPUs (AMD EPYC).", "PBE0-D3(BJ) relaxations and vibrations, in the DFT code (37 atoms): 2,967 s on 16 vCPUs (AMD EPYC).", "single points in four functionals, with PBE0's charges and bond orders, in the DFT code, 2 runs (37 atoms): 838 to 1,173 s each on 16 vCPUs (AMD EPYC).", "PBE0-D3(BJ) relaxations and vibrations, in the DFT code (18 atoms): 72 s on 8 vCPUs (AMD EPYC).", "single points in four functionals, with PBE0's charges and bond orders, in the DFT code (18 atoms): 45 s on 8 vCPUs (AMD EPYC).", "PBE0 single points without and with spin–orbit coupling, in the DFT code, 2 runs (37 to 55 atoms): 78 to 608 s each on 16 vCPUs (AMD EPYC).", "PBE0 single points without and with spin–orbit coupling, in the DFT code (18 atoms): 68 s on 4 vCPUs (AMD EPYC).", "PBE0-D3(BJ) single points of the two unrelaxed fragments, in the DFT code (37 atoms): 137 s on 16 vCPUs (AMD EPYC)."]}